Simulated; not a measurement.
{"formula": "GeO", "space_group": "Pca2_1", "property": "point defect", "of": {"defect": "Er on Ge's site"}, "method": {"name": "r²SCAN+rVV10 supercell at one k-point, searched from several starting structures in PBEsol, corrected for its size, and set against HSE06's band edges, with the 4f electrons of Er held in the core, as many as Er³⁺ has", "program": "VASP 6.6.1, with our DFT code for the band edges and the permittivity, and pydefect 0.10.1 for the correction", "known_error": "This sort of defect wasn't checked systematically, but donors' levels deeper than 0.1 eV were 0.4 eV from measured ones on average, and anion vacancies' 0.6 eV; any level at which the 4f shell of Er gains or loses an electron is missing, and so is any charge that needs one; formation energies were 0.5 eV off for Schottky and Frenkel pairs, nearly all in halides, and a like calculation of neutral oxygen vacancies was 0.8 eV off."}, "notes": ["Charges from +1 to −3 were calculated, in a supercell of 64 atoms whose images lie 10.5 Å apart. There, at one mean-value k-point, away from Γ, VASP relaxed 16 defect structures with PBEsol, and then, with r²SCAN+rVV10, the best at each charge that the defect held. A relaxation stops, often at its first step in the second functional, once it is predicted to gain under 4 meV more in the first or 8 meV in the second, and that gain is counted. One that runs out of steps may have up to 50 meV left. The size correction (after Kumagai and Oba) uses a static permittivity of 8.1 to 11.7 by axis.", "The 4f electrons of Er are held in the core, so any band edge, level or trapping that they would bring is left out.", "The remaining notes are on the crystal's structure and ground state.", "The gap in r²SCAN+rVV10 is typically 20 to 30% too narrow, by our tests."], "caution": "Some of these results are doubtful; see the notes after them.", "values": {"host_band_gap_eV": 2.71, "stable_charges": [1, -1, -3], "further_charges_may_be_stable": true, "transition_levels": [{"charges": "+1/-1", "above_valence_band_eV": 1.57, "below_conduction_band_eV": 1.15}, {"charges": "-1/-3", "above_valence_band_eV": null, "below_conduction_band_eV": null}], "formation_energy_with_fermi_level_at_valence_band_top_eV": {"+1": 1.64, "-1": 4.77, "-2": 7.14, "-3": 9.46}, "formation_energy_with_fermi_level_in_mid_gap_eV": 3.0, "growth_for_these_energies": {"favours_the_defect": "most", "chemical_potentials_from_elements_at_0_K_eV": {"Er": -6.41, "Ge": 0.0}, "in_equilibrium_with": ["the phases into which the crystal would decompose, in its place", "elemental Ge", "solid GeO₂ from the Materials Project", "solid Er₂Ge₂O₇ (structure by analogy)"]}}, "structure": {"cell": {"a": 5.054, "b": 5.268, "c": 4.739}, "sites": [["Ge", "4a", 0.0372, 0.22, 0], ["O", "4a", 0.1232, 0.0951, 0.369]], "relaxed_in": "r²SCAN+rVV10", "starting_structure": "a guess, made by putting other elements into another crystal's structure, and relaxing or resizing it with learned potentials"}, "ground_state": {"method": "r²SCAN+rVV10", "program": "our DFT code", "energy_above_hull_meV_per_atom": 170, "magnetic_order": "none"}, "notes_on_the_results": {"notes": ["Aligned by the mean electrostatic potential, HSE06's valence-band top lies 0.26 eV below r²SCAN+rVV10's, and its conduction-band bottom 0.29 eV above r²SCAN+rVV10's, whose gap is 2.16 eV with the supercell's settings. Unless it is said below, a deep level stays put while those edges move, so its depth changes by that edge's shift.", "The level (+1/−1) takes more than one electron at once (negative U), and there the charge 0 lies 0.12 eV higher with its electron self-trapped (and its self-interaction taken out). A charge between −1 and −3 may be stable too.", "At a charge of +1, it has 3 O at 2.12 Å, where Ge had 3 O at 1.92 to 1.95 Å, and lies 0.3 Å off the site. At a charge of −1, it has 3 O at 2.14 to 2.17 Å, where Ge had 3 O at 1.92 to 1.95 Å, and lies 0.5 Å off the site, and 2 O atoms have moved 0.8 Å off their sites. At a charge of −3, it has 3 O at 2.13 to 2.18 Å, where Ge had 3 O at 1.92 to 1.95 Å, and lies 0.5 Å off the site, and one Ge atom has moved 1.1 Å towards the defect's site.", "These energies put the crystal 170 meV per atom above its competing phases of other formulas, so it is taken as level with them, which narrows the chemical potentials' range or fixes them.", "The following capture's numbers are only for information, and aren't settled, since one of its two states is never stable. At a charge of 0 the defect can capture a hole from the valence-band top, which frees 1.69 eV. The atoms then move, by 3.5 amu^½ Å in mass-weighted distance, and give 0.68 eV to phonons, so the emission peaks at 1.01 eV. Of that relaxation, 0.17 eV is the correction for the cell's size, mostly for the ions' polarisation beyond it. The motion and its forces are only those within the cell. By the forces that set off that motion, the phonons' mean energy is 46 meV, and so the Huang–Rhys factor is 15. That makes the band 0.42 eV wide at half its height in the cold, and 0.49 eV at 300 K. The two states' parabolas cross 0.38 eV up, which is the classical barrier to capture without light. Any error in HSE06's gap passes into these energies. This capture is at the level (+1/0), 1.69 eV above the valence-band top and 1.02 eV below the conduction-band bottom. That isn't among the levels above, since the state at a charge of 0 misses being stable by 0.12 eV where it comes nearest. In that state the electron traps itself. 28% of its orbital is on one Ge, with 26% on one Er and 7% on one O nearby. The Ge's 3 bonds to O, of 1.91 to 1.96 Å, lengthen by between 0.01 and 0.21 Å. The Ge moves 0.28 Å relative to those neighbours.", "Where this defect's charge is −2 or −3, an atom has left its site, or a carrier lies some way off, so the defect has no clear centre. The size correction's point charge is then put at whichever of several places, among the defect's parts, makes the correction largest. One point charge describes so extended a defect only roughly, so those energies and their levels are less sure.", "With the Fermi level at the valence-band top, the formation energy is 3.33 eV at a charge of 0. By these runs that charge is never stable.", "O₂ is taken as no richer than at 1000 K and 1 bar, and all else is at 0 K. No growth is in equilibrium with so unstable a crystal. Its own atoms' chemical potentials are on average 0.17 eV higher than those that are used, and one element's may be many times that, which would shift the formation energies, but not the levels.", "By this method, the last two electrons at a charge of −3 leave the spin as it was, and this Er's bonds about as long. So they may be a pair that the perfect crystal would trap too, which wasn't calculated, and that charge may not be the defect's own. This Er has its usual valence at a charge of +1, so at −1 and −3 the last electrons may be trapped on the host's atoms beside it. Only the nearest neighbours are listed, so longer bonds may be left out. HSE06 often makes so wide a gap too narrow, by a few tenths of an eV or, in the widest, by over 2 eV, so levels may lie further from one edge or both than is given, and one just inside the true gap may be missed. The edges' error also passes into the formation energies of charged states, and of those with a shallow or localised carrier.", "At one or more charges, the potentials at the distant atoms, on which the correction for the supercell's size is aligned, disagree among themselves. So that correction is unusually uncertain there, and the values that it's likeliest to spoil aren't given."]}, "run_times": {"this_property": ["Our DFT code, r²SCAN single point, 2 runs (8 atoms): 8 s (96 k-points) and 16 s (300 k-points) on 4 vCPUs (AMD EPYC).", "Our DFT code, r²SCAN single point with band energies, 2 runs (8 atoms, 96 k-points): 10 s (bands at 21 k-points) and 19 s (bands at 114 k-points) on 4 vCPUs (AMD EPYC).", "Our DFT code, HSE06 single point with band energies (8 atoms, 5×5×5 k-mesh, bands at 2 k-points): 34 s on 16 vCPUs (AMD EPYC).", "Our DFT code, r²SCAN single point with band energies (8 atoms, 192 k-points, bands at 4 k-points): 9 s on 4 vCPUs (AMD EPYC).", "Our DFT code, r²SCAN DFPT Γ-point phonons, permittivity and Born charges with their ground state (8 atoms, 108 k-points, further k-points of its own for the field's response): 20 s on 16 vCPUs (AMD EPYC).", "pydefect, finite-size charge corrections, 24 runs: 2 to 3 s each on 4 vCPUs (AMD EPYC), summing to 58 s.", "Its runs, timed or not, include those on the perfect crystal, and any on an element, but not those behind its hull of competing phases."]}}